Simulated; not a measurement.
{"formula": "Gd2MgGe2", "space_group": "P4/mbm", "property": "orbital make-up of the electronic states", "method": {"name": "r²SCAN, with Löwdin's projections of the states", "program": "our DFT code", "known_error": "In our tests on 61 crystals, our DFT code and VASP agreed within 0.05 eV on a centre and 1 point on a share nine times in ten, but another choice of orbitals often changes a share by 10 to 60% of itself, and typically moves a centre by 0.1 eV, or by 0.3 for an early metal's d and 0.7 for a metal's p."}, "notes": ["Our DFT code projects the states on free atoms' orbitals, made orthogonal by Löwdin's method, and our own script averages over energy, so counts and shares are approximate.", "A shell's centre is the mean energy of the middle 80% of its filled states, over all its element's atoms, and its marks are the means around their 10% and 90% points. Its count includes its share of the bonds, so a formally empty shell has one too.", "r²SCAN puts Gd's filled 4f states about 3 eV too high, and its empty ones too low.", "Energies are from the Fermi level, and states are counted down to −12 eV, or −17 for Gd 5d, Ge 4s and Ge 4p. A shell may have gaps between its marks, so its centre is a mean and needn't be a level. Weight in a distant band can pull a mark far out, and the centre too.", "Densities of states are of both spins, and are converged to about 5%, except beside narrow peaks and in dips. Those at the Fermi level are averaged over about 0.1 eV, so beside a steep edge they take in its tail.", "The rest of the states lies in shells that aren't named, such as most elements' outer s, or in no orbital, as between the atoms. Most metals' empty p shells aren't projected on, so their neighbours' counts and shares take in part of that weight.", "The d shell of Gd is wide enough to take in part of the neighbours' states, so its weight in the filled states and at the Fermi level can be too high.", "These states are calculated without spin–orbit coupling, which would split Gd 4f.", "The remaining notes are on the crystal's structure and ground state.", "r²SCAN can choose the wrong magnetic order in a metal."], "values": {"filled_shells": {"Gd 5d": {"electrons_per_atom": 2.3, "centre_eV": -2.12, "lower_mark_eV": -6.9, "upper_mark_eV": -0.5}, "Gd 4f": {"electrons_per_atom": 7.0, "centre_eV": -5.38, "lower_mark_eV": -5.4, "upper_mark_eV": -5.3}, "Ge 4s": {"electrons_per_atom": 1.4, "centre_eV": -8.65, "lower_mark_eV": -10.1, "upper_mark_eV": -5.7}, "Ge 4p": {"electrons_per_atom": 3.2, "centre_eV": -2.51, "lower_mark_eV": -5.1, "upper_mark_eV": -1.0}}, "states_at_the_fermi_level_per_eV_per_atom": 0.21, "mean_states_per_eV_per_atom_in_ranges_from_the_fermi_level": {"−1.5 to 0 eV": 0.52, "−0.3 to 0 eV": 0.23, "0 to 0.3 eV": 0.22, "0 to 1.5 eV": 0.53}, "shares_at_the_fermi_level_percent": {"Gd 5d": 65, "Ge 4p": 21, "Gd 4f": 3, "Ge 4s": 1, "the rest": 11}, "states_at_the_fermi_level_per_eV_per_atom_of_its_element": {"Gd 5d": 0.33, "Gd 4f": 0.013, "Ge 4s": 0.003, "Ge 4p": 0.11}}, "structure": {"cell": {"a": 7.302, "c": 4.304}, "sites": [["Gd", "4g", 0.1773, 0.6773, 0], ["Mg", "2b", 0, 0, 0.5], ["Ge", "4h", 0.3777, 0.8777, 0.5]], "relaxed_in": "r²SCAN", "starting_structure": "a measured one from the Crystallography Open Database"}, "ground_state": {"method": "r²SCAN", "program": "our DFT code", "energy_above_hull_meV_per_atom": 0, "magnetic_order": "antiferromagnetic"}, "notes_on_the_results": {"notes": ["Within 1.5 eV of the Fermi level the density of states, per eV and atom and averaged over about 0.1 eV, is highest (2.52) at the upper end of that range. Within 1.5 eV of the Fermi level it is lowest (0.20) at +0.10 eV."]}, "run_times": {"this_property": ["Our DFT code, r²SCAN single point with density of states (20 atoms, 128 k-points, 735-point k-mesh for the density of states, spin-polarised): 3.7 min on 16 vCPUs (AMD EPYC)."]}}